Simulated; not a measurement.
{"formula": "YSnTe3", "space_group": "C2/m", "property": "Bader charges", "method": {"name": "r²SCAN+rVV10, with Bader's analysis of the density", "program": "our DFT code", "known_error": "In our tests on over 100 crystals, our DFT code's and VASP's mean charges of an element differed by 0.01 e in the median, and by about 0.3 e at most, in perchlorates, where our DFT code's match a calculation with all the electrons."}, "notes": ["Sites are numbered by element in the order of the structure's list, and are given only where an element's atoms differ by 0.05 e or more.", "A Bader charge is not an oxidation state: in a salt it's usually smaller, and in an alloy it also counts how the atoms share the space.", "Our own script averages the atoms' charges, and gives any maximum of the density on a bond between two like atoms of a non-metal or metalloid to those atoms.", "Electrons between the atoms, as in an electride, count as an atom's unless the density has a maximum there.", "The values leave out spin–orbit coupling."], "caution": "The crystal's structure or ground state is in some doubt; see the notes after the results.", "values": {"mean_charges_e": {"Y": 1.84, "Sn": 0.66, "Te": -0.83}, "charges_of_unlike_sites_e": {"Te1": -0.39, "Te2": -1.12, "Te3": -0.99}, "mean_basin_volumes_Å3": {"Y": 16.7, "Sn": 27.7, "Te": 40.5}}, "structure": {"cell": {"a": 18.605, "b": 4.51, "c": 8.158, "beta": 104.19}, "sites": [["Y", "4i", 0.2191, 0, 0.2472], ["Sn", "4i", 0.4528, 0, 0.3042], ["Te", "4i", 0.0354, 0, 0.1743], ["Te", "4i", 0.1692, 0, 0.5793], ["Te", "4i", 0.3333, 0, 0.009]], "relaxed_in": "r²SCAN+rVV10", "starting_structure": "a calculated one from the Alexandria database"}, "ground_state": {"method": "r²SCAN+rVV10", "program": "our DFT code", "energy_above_hull_meV_per_atom": 71, "magnetic_order": "none"}, "notes_on_the_results": {"notes": ["The remaining notes are on the crystal's structure and ground state.", "The ground state's bands, in r²SCAN+rVV10, touch or overlap only slightly, and that functional can close a real gap."]}, "run_times": {"this_property": ["Our DFT code, r²SCAN+rVV10 single point with Bader charges (10 atoms, 288 k-points): 20 s on 16 vCPUs (AMD EPYC)."]}}